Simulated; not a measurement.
{"formula": "NaLiB4O7", "space_group": "Fdd2", "property": "band gap", "method": {"name": "HSE06, without phonons or spin–orbit coupling, but for the values that name the coupling", "program": "dft"}, "structure": {"cell": {"a": 13.223, "b": 14.228, "c": 10.164}, "sites": [["Na", "16b", 0.098, 0.2397, 0], ["Li", "16b", 0.0021, 0.3688, 0.753], ["B", "16b", 0.0349, 0.4235, 0.4691], ["B", "16b", 0.0445, 0.1204, 0.5681], ["B", "16b", 0.0873, 0.4741, 0.9506], ["B", "16b", 0.1226, 0.2939, 0.3366], ["O", "8a", 0, 0, 0.3668], ["O", "8a", 0, 0, 0.8852], ["O", "16b", 0.0394, 0.095, 0.0755], ["O", "16b", 0.0438, 0.3343, 0.3998], ["O", "16b", 0.0553, 0.3941, 0.0369], ["O", "16b", 0.0716, 0.2012, 0.6288], ["O", "16b", 0.1168, 0.0549, 0.5364], ["O", "16b", 0.1179, 0.2046, 0.2847]], "relaxed_in": "r²SCAN", "starting_structure": "a calculated one from the Materials Project"}, "values": {"band_gap_eV": 7.87, "gap_type": "direct", "valence_top_at": "Γ", "conduction_bottom_at": "Γ", "least_direct_gap_eV": 7.87, "band_gap_with_spin_orbit_eV": 7.87}, "ground_state": {"method": "r²SCAN", "program": "dft", "energy_above_hull_meV_per_atom": 0, "band_gap_eV": 6.68, "magnetic_order": "none"}, "notes_on_the_results": {"notes": ["Spin–orbit coupling doesn't change the gap in r²SCAN on this structure, and so is taken not to change HSE06's."], "on_the_method": {"known_error": "In our tests on 19 crystals other than halides to which it gave over 6 eV, HSE06 missed the measured gap, mostly an edge of absorption, by 0.65 eV on average, and was usually too narrow."}}, "run_times": {"this_property": ["HSE06 single point with band energies (52 atoms, 16 k-points, bands at 1 k-point): 67 s on 16 vCPUs (AMD EPYC).", "r²SCAN+SOC single point with band energies (52 atoms, 3×3×3 k-mesh, with a search for the band edges over many further k-points): 2.1 min on 16 vCPUs (AMD EPYC).", "Together these used 51 vCPU-minutes.", "Of these, the runs added for a study of the band edges with spin–orbit coupling (methods run: r²SCAN+SOC) used 33 vCPU-minutes.", "A calculation may also rest on runs that weren't added for it."]}}